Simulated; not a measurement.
{"formula": "MgZn7Se8", "space_group": "F-43m", "property": "a dopant's or impurity's charge states, levels and formation energy", "of": {"defect": "interstitial Mn"}, "series": ["Guests between the atoms in MgZn7Se8 (F-43m)", "Mn between the atoms in different crystals"], "results": {"r²SCAN": {"method": {"name": "r²SCAN supercell at one k-point, searched from several starting structures in PBEsol, corrected for its size, and set against HSE06's band edges, with the energies of the states that are stable or nearly so from a larger supercell of 128 atoms", "program": "VASP 6.6.1 for the supercells and the alignment of the band edges, and our DFT code for the host's permittivities, gap in HSE06 and competing phases, with our own scripts for the search, the relaxations and the size correction", "known_error": "As it's run here, against 10 measured levels of interstitials (all in Si or Ge), this method was 0.08 eV off on average, or 7% of the gap (18% at worst), where guessing mid-gap is 27% off. Any that it didn't find in the gap (2) count as at its edge. That passed our mark. The tests of the method as it's run here weren't blind: the calculation, and our rules for which values count, were refined after results on those cases had been seen, though nothing was fitted to them. Formation energies were checked only for 8 interstitial 3d metals in Si, and were 0.43 eV (16%) from measured ones on average, and mostly too low.", "formation_energies": "They are VASP's, all lowered by 0.01 eV, which is our DFT code's difference from it on single points at a charge of +2, each with its own elements. That is because VASP's PAW files here are lighter."}, "values": {"host_band_gap_in_HSE06_eV": 2.5, "stable_charges": [2, 1, 0], "further_charges_may_be_stable": true, "transition_levels": [{"charges": "+2/+1", "above_valence_band_eV": 1.82, "below_conduction_band_eV": 0.68}, {"charges": "+1/0", "above_valence_band_eV": null, "below_conduction_band_eV": null}], "formation_energy_with_fermi_level_at_valence_band_top_eV": {"+2": -1.22, "+1": 0.6, "0": null}, "formation_energy_with_fermi_level_in_mid_gap_eV": 1.28, "growth_for_these_energies": {"favours_the_defect": "most", "chemical_potentials_from_elements_at_0_K_eV": {"Mn": -0.38}, "in_equilibrium_with": ["the phases into which the crystal would decompose, in its place", "solid MnZn₃ from the Materials Project", "solid ZnSe from the Materials Project", "solid MnSe from the Materials Project"]}, "unpaired_electrons": {"+2": 5, "+1": 4}, "capture_of_a_carrier": {"charge_before": 1, "captures": "hole", "zero_phonon_line_eV": 1.82, "relaxation_energy_eV": 0.85, "mean_phonon_energy_meV": 20, "huang_rhys_factor": 43.5, "classical_barrier_to_nonradiative_capture_eV": 0.28, "emission_peak_if_radiative_eV": 0.97, "emission_width_at_300_K_eV": 0.5}}, "bader_charges": {"method": "Bader's partition of r²SCAN's density in our DFT code, on VASP's structures and spins, in units of e. They are usually much smaller than formal charges.", "by_the_cell's_charge": {"+2": {"guest": 1.05, "nearest_neighbours": [{"element": "Zn", "count": 5, "mean_charge": 0.83, "in_the_perfect_crystal": 0.84}, {"element": "Se", "count": 4, "mean_charge": -0.98, "in_the_perfect_crystal": -0.94}]}, "+1": {"guest": 0.84, "nearest_neighbours": [{"element": "Zn", "count": 1, "mean_charge": 0.6, "in_the_perfect_crystal": 0.84}, {"element": "Se", "count": 4, "mean_charge": -0.99, "in_the_perfect_crystal": -0.94}]}}}, "second_code": {"method": "Our DFT code repeated the stable states in r²SCAN as single points on VASP's structures and spins, with its own PAW files and its own energies of the elements. It then searched each for a lower electronic state, with the spin free and the atoms held. The structures, the band edges, any change in a larger supercell and any hydrogen-like estimate are taken from the first calculation, so those aren't checked.", "levels_above_valence_band": {"(+2/+1)": {"VASP_eV": 1.82, "dft_eV": 1.83, "difference_as_percent_of_the_gap": 0.6}}, "formation_energy_from_the_elements_in_mid_gap": {"VASP_eV": 0.91, "dft_eV": 0.9, "difference_as_percent": -0.6}, "search_by_charge": {"+2": "It found no state more than 0.05 eV lower.", "+1": "It found no state more than 0.05 eV lower."}}}, "HSE06": {"method": {"name": "HSE06 supercell at one k-point, with the atoms relaxed from where r²SCAN left them after a search in PBEsol, and also from where the other hybrid did, and corrected for its size, with r²SCAN's changes of energy in a larger supercell of 128 atoms", "program": "Our DFT code, after the semilocal runs in VASP 6.6.1, with our own scripts for the search, the relaxations and the size correction", "known_error": "As it's run here, against 9 measured levels of interstitials (all in Si or Ge), this method was 0.13 eV off on average, or 12% of the gap (28% at worst), where guessing mid-gap is 26% off. Any that it didn't find in the gap (2) count as at its edge. That missed our pass mark, since it lacked over a fifth of the levels. It gave no value for 1 more. The tests of the method as it's run here weren't blind: the calculation, and our rules for which values count, were refined after results on those cases had been seen, though nothing was fitted to them."}, "values": {"host_band_gap_eV": 2.5, "stable_charges": [2, 1, 0], "further_charges_may_be_stable": true, "transition_levels": [{"charges": "+2/+1", "above_valence_band_eV": 2.03, "below_conduction_band_eV": 0.46}, {"charges": "+1/0", "above_valence_band_eV": null, "below_conduction_band_eV": null}], "capture_of_a_carrier": {"charge_before": 1, "captures": "hole", "zero_phonon_line_eV": 2.03, "relaxation_energy_eV": 0.91, "mean_phonon_energy_meV": 20, "huang_rhys_factor": 45.1, "classical_barrier_to_nonradiative_capture_eV": 0.34, "emission_peak_if_radiative_eV": 1.12, "emission_width_at_300_K_eV": 0.52}}}, "DD-RSH-CAM": {"method": {"name": "DD-RSH-CAM supercell at one k-point, with the atoms relaxed from where r²SCAN left them after a search in PBEsol, and corrected for its size, with r²SCAN's changes of energy in a larger supercell of 128 atoms", "program": "Our DFT code, after the semilocal runs in VASP 6.6.1, with our own scripts for the search, the relaxations and the size correction", "known_error": "As it's run here, against 9 measured levels of interstitials (all in Si or Ge), this method was 0.23 eV off on average, or 20% of the gap (54% at worst), and mostly too high, where guessing mid-gap is 26% off. Any that it didn't find in the gap (2) count as at its edge. That missed our pass mark, since it lacked over a fifth of the levels. It gave no value for 1 more. The tests of the method as it's run here weren't blind: the calculation, and our rules for which values count, were refined after results on those cases had been seen, though nothing was fitted to them."}, "values": {"host_band_gap_eV": 3.2, "stable_charges": [2, 1, 0], "further_charges_may_be_stable": true, "transition_levels": [{"charges": "+2/+1", "above_valence_band_eV": 2.82, "below_conduction_band_eV": 0.38}, {"charges": "+1/0", "above_valence_band_eV": null, "below_conduction_band_eV": null}], "capture_of_a_carrier": {"charge_before": 1, "captures": "hole", "zero_phonon_line_eV": 2.82, "relaxation_energy_eV": 1.0, "mean_phonon_energy_meV": 19, "huang_rhys_factor": 53.0, "classical_barrier_to_nonradiative_capture_eV": 0.83, "emission_peak_if_radiative_eV": 1.82, "emission_width_at_300_K_eV": 0.55}}}}, "agreement": "The functionals r²SCAN, HSE06 and DD-RSH-CAM agree that this defect can turn positive (a donor level), and that it is stable at a charge of +2, +1 and 0. A level counts here however deep it is, and needn't dope the crystal. Further charges may be stable in each. The one level that can be compared is (+2/+1): r²SCAN, HSE06 and DD-RSH-CAM put it 73%, 81% and 88% of the way up their gaps, and differ by 15% of the gap. Levels that aren't settled in r²SCAN, HSE06 and DD-RSH-CAM are left out of this comparison, and may differ more. These results aren't independent: the hybrids start from r²SCAN's structures and spins, or from each other's, and try no other charge, and r²SCAN takes HSE06's band edges.", "formation_energy_from_the_elements_in_mid_gap": {"about": "The guest comes from its element at 0 K, and any atom that it replaces returns to its own, so no compound limits their chemical potentials. The Fermi level is in the middle of HSE06's gap, and each method has its own lowest charge there. The elements have r²SCAN's structures and magnetic orders in each method, but for weak moments and moves worth under 0.05 eV, and any change that r²SCAN found in a larger supercell is added in each. Unless it's noted otherwise, the r²SCAN and rev-vdW-DF2 values are VASP's, shifted by our DFT code's difference from it on single points in r²SCAN. The HSE06 value comes from the same code and supercells as its levels, with no dispersion forces. The rev-vdW-DF2 value comes from single points in VASP on r²SCAN's structures and spins, at each charge within 0.5 eV of the lowest in r²SCAN. HSE06's and rev-vdW-DF2's formation energies haven't been checked against measurements. HSE06's value rests on elemental Mn, and a hybrid is poorly suited to a magnetic metal.", "r²SCAN": {"program": "VASP, shifted towards our DFT code", "charge": 2, "energy_eV": 0.9}, "HSE06": {"program": "our DFT code", "charge": 2, "energy_eV": 0.32, "by_charge_with_fermi_level_at_valence_band_top_eV": {"+2": -2.18, "+1": -0.14}}, "rev-vdW-DF2": {"program": "VASP, shifted towards our DFT code", "charge": 2, "energy_eV": 1.62}, "agreement": {"on_the_sign": "they agree", "spread_eV": 1.3, "spread_as_percent_of_the_mean_size": 137}}, "explaining_quantities": {"about": "These are for the first supercell, and the charges that came out stable, except those whose energy is only an estimate. Each functional relaxes from the last one's structure, and stops once it's predicted to gain under 8 meV more (16 in r²SCAN, after its first step), so distances may be a few hundredths of an Å off its own minimum, or still the last one's. One k-point can split bonds that should be equal, by as much as 6% for a soft centre in a narrow gap, and so a splitting of that size doesn't show a real distortion. A guest's move off its site may be false too. Orbitals are Kohn–Sham ones at the supercell's one k-point, which misses the band edges, and count from that functional's own valence-band top with no correction for the cell's charge, so they aren't transition levels. The nearest atoms needn't all be bonded.", "host_band_edges_on_r²SCAN's_structure_with_the_mean_potentials_aligned": {"r²SCAN": {"valence_band_top_eV": 0.0, "conduction_band_bottom_eV": 1.95}, "HSE06": {"valence_band_top_eV": -0.34, "conduction_band_bottom_eV": 2.16}}, "host_static_permittivity_in_r²SCAN_principal_values": [9.2, 9.2, 9.2], "r²SCAN": {"moments_and_shares": "within VASP's atomic spheres", "by_charge": {"+2": {"nearest_atoms_Å": {"Se": [2.5, 2.5, 2.51, 2.53], "Zn": [2.96, 2.98, 2.98, 2.98, 2.98], "Mg": [3.07]}, "largest_move_of_a_host_atom_Å": 0.23, "the_cell's_moment_μB": 5, "moment_on_the_guest_μB": 4.24, "highest_filled_orbital": {"eV": -0.16, "percent_on_the_guest": 4}, "lowest_empty_orbital": {"eV": 2.33, "percent_on_the_guest": 80}}, "+1": {"nearest_atoms_Å": {"Zn": [2.44, 3.0, 3.02], "Se": [2.45, 2.45, 2.71, 2.77]}, "largest_move_of_a_host_atom_Å": 0.33, "the_cell's_moment_μB": 4, "moment_on_the_guest_μB": 3.84, "highest_filled_orbital": {"eV": 1.45, "percent_on_the_guest": 52}, "lowest_empty_orbital": {"eV": 2.67, "percent_on_the_guest": 5}}}}, "HSE06": {"moments_and_shares": "Hirshfeld's and Voronoi's, in our DFT code", "by_charge": {"+2": {"nearest_atoms_Å": {"Se": [2.49, 2.49, 2.5, 2.51], "Zn": [2.97, 2.99, 2.99, 2.99, 2.99], "Mg": [3.08]}, "largest_move_of_a_host_atom_Å": 0.23, "the_cell's_moment_μB": 5, "moment_on_the_guest_μB": 4.37, "highest_filled_orbital": {"eV": -0.2, "percent_on_the_guest": 2}, "lowest_empty_orbital": {"eV": 3.17, "percent_on_the_guest": 4}}, "+1": {"nearest_atoms_Å": {"Se": [2.43, 2.43, 2.72, 2.76], "Zn": [2.47, 3.03]}, "largest_move_of_a_host_atom_Å": 0.32, "the_cell's_moment_μB": 4, "moment_on_the_guest_μB": 3.96, "highest_filled_orbital": {"eV": 1.59, "percent_on_the_guest": 41}, "lowest_empty_orbital": {"eV": 3.24, "percent_on_the_guest": 4}}}}, "DD-RSH-CAM": {"moments_and_shares": "Hirshfeld's and Voronoi's, in our DFT code", "by_charge": {"+2": {"nearest_atoms_Å": {"Se": [2.51, 2.51, 2.52, 2.52], "Zn": [2.99, 3.01, 3.01, 3.01, 3.01], "Mg": [3.08]}, "largest_move_of_a_host_atom_Å": 0.23, "the_cell's_moment_μB": 5, "moment_on_the_guest_μB": 4.55, "highest_filled_orbital": {"eV": -0.22, "percent_on_the_guest": 1}, "lowest_empty_orbital": {"eV": 3.82, "percent_on_the_guest": 6}}, "+1": {"nearest_atoms_Å": {"Se": [2.49, 2.49, 2.7, 2.71], "Zn": [2.54, 3.08, 3.07, 3.11]}, "largest_move_of_a_host_atom_Å": 0.39, "the_cell's_moment_μB": 4, "moment_on_the_guest_μB": 4.34, "highest_filled_orbital": {"eV": 2.18, "percent_on_the_guest": 24}, "lowest_empty_orbital": {"eV": 3.88, "percent_on_the_guest": 6}}}}}, "structure": {"host": {"relaxed_in": "r²SCAN", "relaxed_by": "our DFT code", "cell": {"a": 11.404}, "sites": [["Mg", "4a", 0, 0, 0], ["Zn", "4b", 0.5, 0.5, 0.5], ["Zn", "24g", 0.0001, 0.25, 0.25], ["Se", "16e", 0.128, 0.128, 0.128], ["Se", "16e", 0.6251, 0.6251, 0.6251]], "starting_structure": "an ordered model of a disordered alloy, made by putting other elements into a structure from the Materials Project or the Crystallography Open Database and relaxing it with the learned potential PET-OMat"}, "defect_in_r²SCAN": {"supercell_vectors_Å": [[0.0, 11.404, 0.0], [-11.404, 0.0, 0.0], [0.0, 0.0, 11.404]], "the_16_nearest_atoms_from_the_guest_by_charge_Å": {"+2": [["Se", -1.45, 1.46, 1.42], ["Se", 1.46, -1.45, 1.42], ["Se", -1.44, -1.45, -1.46], ["Se", 1.46, 1.46, -1.45], ["Zn", 0.0, 0.0, 2.96], ["Zn", -2.98, 0.01, -0.05], ["Zn", -0.02, 2.98, -0.04], ["Zn", 0.02, -2.98, -0.05], ["Zn", 2.98, -0.02, -0.04], ["Mg", 0.01, 0.01, -3.07], ["Se", -4.24, -1.47, 1.36], ["Se", -1.47, -4.24, 1.36], ["Se", 1.48, 4.25, 1.36], ["Se", 4.25, 1.48, 1.35], ["Se", -1.44, -1.45, 4.25], ["Se", 1.45, 1.45, 4.25]], "+1": [["Zn", -0.04, -0.03, 2.44], ["Se", 1.59, -1.68, 0.8], ["Se", -1.68, 1.6, 0.78], ["Se", 1.4, 1.4, -1.85], ["Se", -1.46, -1.47, -1.84], ["Zn", 2.95, -0.1, -0.55], ["Zn", -0.09, 2.97, -0.56], ["Zn", -3.04, 0.01, -0.56], ["Zn", 0.01, -3.05, -0.55], ["Mg", -0.04, -0.04, -3.41], ["Se", 1.39, 1.4, 3.79], ["Se", -1.47, -1.47, 3.79], ["Se", 4.2, 1.41, 0.88], ["Se", 1.42, 4.21, 0.88], ["Zn", 2.79, 2.79, 2.34], ["Se", -4.28, -1.49, 0.88]]}}}, "notes": {"on all the methods": ["Charges from +3 to −1 were calculated, in a supercell of 64 atoms whose images lie 11.4 Å apart. There, at one mean-value k-point, away from Γ, VASP relaxed 132 defect structures with PBEsol, and then, with r²SCAN, the best at each charge that the defect held. A relaxation stops, often at its first step in the second functional, once it is predicted to gain under 4 meV more in the first or 8 meV in the second (16 after its first step), and that gain is counted. One that runs out of steps may have up to 50 meV left. The size correction (after Kumagai and Oba) uses a static permittivity of 9.2. Of the structures in PBEsol, 64 began from random places, at charges of +2, +1 and 0. An earlier best structure at each such charge was also relaxed further in PBEsol, towards a tolerance of 0.2 meV. Where PBEsol left other forms near the best there, the lowest few were relaxed in r²SCAN too. Last, seven in PBEsol began from the best structure of a nearby charge. That stage, with its finds carried to nearby charges, lowered the first supercell's own state by 0.07 eV at +1. Since the first supercell's size can decide between close structures, three more of them, at charges of +2 and +1, were relaxed in r²SCAN in a larger one too. No clearly lower state came of that.", "Only its likeliest places and some random ones were calculated, so a lower one may have been missed.", "A guest that takes a host atom's site, and leaves that atom between the others, can count as this defect too, but the search often misses such forms. The values aren't compared with those of the two as separate defects, which may cost less.", "Only the nearest neighbours are listed, so longer bonds may be left out.", "Every value leaves out spin–orbit coupling, which in r²SCAN narrows the host's gap by 0.12 eV (6%).", "The host was relaxed with its symmetry kept. On a coarser k-mesh that both codes took, VASP's gap with the supercell's PAW files differs from our DFT code's in HSE06 by −0.019 eV (−0.7%), and in DD-RSH-CAM by −0.023 eV (−0.7%).", "DD-RSH-CAM's share of exact exchange comes from the electronic permittivity in r²SCAN, and wasn't made self-consistent. Fitted to the screening in the random-phase approximation on r²SCAN's bands, its inverse range is 1.22 Å⁻¹.", "The search can still miss a lower structure. In 91 settled defects of a random sample, twelve further random starting structures at each charge that they held lowered the least energy at some Fermi level by over 0.1 eV in 11, in r²SCAN's first supercell. The median of those falls was 0.4 eV (17% of the gap), and the largest 1.9 eV. Counting unstable charges too, 27 of 424 states fell by over 0.1 eV. This record's search had one more round than was tested there, and how often that still misses a structure wasn't measured.", "At a charge of +1, the search's last stage replaced its earlier state, for a gain of under 0.5 eV. That earlier state could still be the lower in a larger supercell or a hybrid.", "To scale any error here, 0.1 eV is 4% of this crystal's gap in HSE06. The tests and other runs of ours that the methods' notes cite mostly used earlier builds of the programs."], "on r²SCAN": ["Aligned by the mean electrostatic potential, HSE06's valence-band top lies 0.34 eV below r²SCAN's, and its conduction-band bottom 0.20 eV above r²SCAN's, whose gap is 1.95 eV with the supercell's settings. Unless it is said below, a deep level stays put while those edges move, so its depth changes by that edge's shift.", "With r²SCAN, VASP also relaxed the states that are stable or nearly so in a larger supercell, of 128 atoms whose images lie 16.1 Å apart, and corrected them likewise. That changed their energies by +0.05 eV at +2, +0.02 eV at +1 and +0.06 eV at 0. The results include those changes, while the structures and the relaxation that follows a capture are the first cell's. Any other charge takes the change of the nearest one that was repeated. Counting from the valence-band top, the first cell alone gave (+2/+1) at 1.85 eV; (+1/0) not settled.", "The level (+1/0) isn't given: a further electron may well be held like the one before it, but this method can't show how deeply. It isn't known whether the defect can turn negative.", "At a charge of +2, with five unpaired electrons and 93% of the atoms' spin on one Mn, it has 4 Se at 2.50 to 2.53 Å and 5 Zn at 2.98 Å. At a charge of +1, with four unpaired electrons and 94% of the atoms' spin on one Mn, it has 1 Zn at 2.44 Å and 4 Se at 2.45 to 2.77 Å.", "These energies put the crystal 8 meV per atom above its competing phases of other formulas, which is within the functional's error, so it is taken as level with them, which narrows the chemical potentials' range or fixes them. From its element at 0 K, whatever else that would form, it costs 0.38 eV less.", "At a charge of +1 the defect can capture a hole from the valence-band top, which frees 1.82 eV. The atoms then move, by 6.1 amu^½ Å in mass-weighted distance, and give 0.85 eV to phonons, so the emission peaks at 0.97 eV. Of that relaxation, 0.11 eV is the correction for the cell's size, mostly for the ions' polarisation beyond it. The motion and its forces are only those within the cell. By the forces that set off that motion, the phonons' mean energy is 20 meV, and so the Huang–Rhys factor is 43. That makes the band 0.30 eV wide at half its height in the cold, and 0.50 eV at 300 K. The two states' parabolas cross 0.28 eV up, which is the classical barrier to capture without light. Any error in HSE06's gap passes into these energies. Stiff modes rule the phonons' mean energy, so the Huang–Rhys factor is a lower bound. This isn't the light of a transition within Mn's own d or f shells, which wasn't calculated. In our tests of an earlier version of this method in GaN, emission peaks were 0.15 to 0.9 eV too low, or 4 to 26% of its gap.", "Where Mn has a partly filled d or f shell, its levels are less sure, since r²SCAN misplaces such a shell.", "These further numbers aren't settled. By r²SCAN's own states, at +3, +2, +1, 0 and −1, (+1/0) lies 0.28 eV inside the conduction band.", "These numbers aren't settled, and are only for information. With the Fermi level at the valence-band top, the formation energy came out at 3.08 eV or less at a charge of 0. A bound isn't a run's energy, but that of the next charge with a weakly bound carrier added.", "With the Fermi level at the valence-band top, the formation energy is 6.80 eV at a charge of −1. By these runs that charge is never stable, and in a larger cell the defect may not keep it.", "No formation energy is given at a charge of +3, where the spin that lay lowest in PBEsol had some of its charge in a band, so that the one that was kept may be an excited state.", "With the Fermi level less than 0.61 eV above the valence-band top its energy is below zero, so it would form until it had pushed the Fermi level back.", "HSE06 often makes so wide a gap too narrow, by a few tenths of an eV or, in the widest, by over 2 eV, so levels may lie further from one edge or both than is given, and one just inside the true gap may be missed. The edges' error also passes into the formation energies of charged states, and of those with a shallow or localised carrier.", "The chemical potentials rest on energies at 0 K in r²SCAN, by our DFT code, of the elements, the host and any competing phases, each relaxed within its symmetry and searched for lower magnetic states in small cells. Those phases were picked from lists of known and predicted crystals by earlier calculations and learned potentials' estimates, so one may have been missed. Unmeasured cells that seem to be only the host with a little of the guest weren't counted."], "on HSE06": ["Our DFT code then relaxed the perfect cell and seven of the defect's structures in HSE06, on the same lattice. The perfect cell's atoms hardly moved. The valence-band top and the gap of 2.50 eV are HSE06's by our DFT code for the crystal's own cell, whose atoms were relaxed likewise, but on a k-mesh and with its symmetry kept. That hardly changed the gap.", "At each structure's end our DFT code searched for a lower electronic state, with the net spin free. The atoms were held in that search, so it can miss a state that is lower only once they have moved. For the states that count it found none more than 0.03 eV lower.", "At a charge of 0 the defect was also relaxed from the structure and spin that it has in DD-RSH-CAM, which gave no clearly lower state that it holds tightly.", "With r²SCAN, VASP also relaxed the states that are stable or nearly so in a larger supercell, of 128 atoms whose images lie 16.1 Å apart, and corrected them likewise. That changed their energies by +0.05 eV at +2, +0.02 eV at +1 and +0.06 eV at 0. HSE06 wasn't run in that cell, and its energies at those charges are given the same changes. Any other charge takes the change of the nearest one that was repeated.", "As the Fermi level rises through the gap, the defect's charge goes from +2 to +1, then 0. (+2/+1) lies 2.03 eV above the valence-band top and 0.46 eV below the conduction-band bottom. (+1/0) isn't settled: at a charge of 0, a further electron may well be held like the one before it, but this method can't show by how much. It isn't known whether the defect can turn negative.", "Counting from the valence-band top, the study from r²SCAN's energies, in the same gap, has (+2/+1) at 1.82 eV; (+1/0) not settled.", "At a charge of +2, with five unpaired electrons and 88% of the atoms' spin on one Mn, it has 4 Se at 2.50 Å and 5 Zn at 2.99 Å. At a charge of +1, with four unpaired electrons and 91% of the atoms' spin on one Mn, it has 4 Se at 2.43 to 2.76 Å and 1 Zn at 2.47 Å.", "In HSE06 some of the charge is in a band at a charge of +3, so that state is left out.", "The defect's own relaxation in HSE06 gained 0.01 eV at +2, 0.01 eV at +1, 0.06 eV at 0 and 0.02 eV at −1.", "At a charge of +1 the defect can capture a hole from the valence-band top, which frees 2.03 eV. The atoms then move, by 6.1 amu^½ Å in mass-weighted distance, and give 0.91 eV to phonons, so the emission peaks at 1.12 eV. Of that relaxation, 0.11 eV is the correction for the cell's size, mostly for the ions' polarisation beyond it. The motion and its forces are only those within the cell. By the forces that set off that motion, the phonons' mean energy is 20 meV, and so the Huang–Rhys factor is 45. That makes the band 0.32 eV wide at half its height in the cold, and 0.52 eV at 300 K. The two states' parabolas cross 0.34 eV up, which is the classical barrier to capture without light. Any error in HSE06's gap passes into these energies. Stiff modes rule the phonons' mean energy, so the Huang–Rhys factor is a lower bound. This isn't the light of a transition within Mn's own d or f shells, which wasn't calculated. This hybrid's light, as it's calculated here, wasn't checked against measurement.", "Where Mn has a partly filled d or f shell, its levels are less sure, since its starting structures and spins come from semilocal functionals, and a hybrid too can misplace such a shell.", "These further numbers aren't settled. By HSE06's own states, at +3, +2, +1, 0 and −1, (+1/0) lies 0.53 eV inside the conduction band.", "HSE06 often makes so wide a gap too narrow, by a few tenths of an eV or, in the widest, by over 2 eV, so levels may lie further from one edge or both than is given, and one just inside the true gap may be missed."], "on DD-RSH-CAM": ["Our DFT code then relaxed the perfect cell and six of the defect's structures in DD-RSH-CAM, on the same lattice. The perfect cell's atoms moved by up to 0.01 Å, which gained 0.02 eV, and the defect's structures were given the same moves beforehand. The valence-band top and the gap of 3.20 eV are DD-RSH-CAM's by our DFT code for the crystal's own cell, whose atoms were relaxed likewise, but on a k-mesh and with its symmetry kept. That hardly changed the gap. DD-RSH-CAM's share of exact exchange falls from 100% at short range to 16% at long range, which is the inverse of the crystal's electronic permittivity, and is half way between at 0.4 Å.", "At each structure's end our DFT code searched for a lower electronic state, with the net spin free. The atoms were held in that search, so it can miss a state that is lower only once they have moved. At a charge of −1 the state that counts is that search's, with four unpaired electrons, and lies 0.56 eV below the state with two unpaired electrons from which the search began, which is part of its gain on relaxing.", "With r²SCAN, VASP also relaxed the states that are stable or nearly so in a larger supercell, of 128 atoms whose images lie 16.1 Å apart, and corrected them likewise. That changed their energies by +0.05 eV at +2, +0.02 eV at +1 and +0.06 eV at 0. DD-RSH-CAM wasn't run in that cell, and its energies at those charges are given the same changes. Any other charge takes the change of the nearest one that was repeated.", "As the Fermi level rises through the gap, the defect's charge goes from +2 to +1, then 0. (+2/+1) lies 2.82 eV above the valence-band top and 0.38 eV below the conduction-band bottom. (+1/0) isn't settled: at a charge of 0, a further electron may well be held like the one before it, but this method can't show by how much. It isn't known whether the defect can turn negative.", "Counting from the valence-band top, the study from r²SCAN's energies, in HSE06's gap of 2.5 eV, has (+2/+1) at 1.82 eV; (+1/0) not settled. That puts (+2/+1) 0.68 eV below HSE06's conduction-band bottom.", "At a charge of +2, with five unpaired electrons and 91% of the atoms' spin on one Mn, it has 4 Se at 2.52 Å and 5 Zn at 3.00 Å. At a charge of +1, with four unpaired electrons and 88% of the atoms' spin on one Mn, it has 4 Se at 2.49 to 2.71 Å and 1 Zn at 2.54 Å.", "In DD-RSH-CAM some of the charge is in a band at a charge of +3, so that state is left out.", "The defect's own relaxation in DD-RSH-CAM gained 0.03 eV at +2, 0.07 eV at +1, 0.20 eV at 0 and 0.73 eV at −1.", "At a charge of +1 the defect can capture a hole from the valence-band top, which frees 2.82 eV. The atoms then move, by 6.7 amu^½ Å in mass-weighted distance, and give 1.00 eV to phonons, so the emission peaks at 1.82 eV. Of that relaxation, 0.10 eV is the correction for the cell's size, mostly for the ions' polarisation beyond it. The motion and its forces are only those within the cell. By the forces that set off that motion, the phonons' mean energy is 19 meV, and so the Huang–Rhys factor is 53. That makes the band 0.32 eV wide at half its height in the cold, and 0.55 eV at 300 K. The two states' parabolas cross 0.83 eV up, which is the classical barrier to capture without light. Any error in DD-RSH-CAM's gap passes into these energies. Stiff modes rule the phonons' mean energy, so the Huang–Rhys factor is a lower bound. This isn't the light of a transition within Mn's own d or f shells, which wasn't calculated. This hybrid's light, as it's calculated here, wasn't checked against measurement.", "Where Mn has a partly filled d or f shell, its levels are less sure, since its starting structures and spins come from semilocal functionals, and a hybrid too can misplace such a shell.", "These further numbers aren't settled. By DD-RSH-CAM's own states, at +3, +2, +1, 0 and −1, (+1/0) lies 0.44 eV inside the conduction band."]}, "run_times": ["HSE06 single point, with a search for lower states, in our DFT code, 2 runs (64 to 65 atoms): 341 to 500 s each on 8 vCPUs (AMD EPYC, Intel Xeon).", "HSE06 relaxation, with a search for lower states, in our DFT code, 9 runs (64 to 65 atoms): 137 to 2,346 s each on 8 vCPUs (AMD EPYC, Intel Xeon).", "HSE06 band edges of the host in our DFT code, 2 runs (16 atoms): 35 to 50 s each on 16 vCPUs (AMD EPYC, Intel Xeon).", "HSE06 relaxation of the host's own cell in our DFT code (16 atoms): 105 s on 8 vCPUs (Intel Xeon).", "DD-RSH-CAM single point, with a search for lower states, in our DFT code, 2 runs (64 to 65 atoms): 433 to 1,095 s each on 8 vCPUs (AMD EPYC, Intel Xeon).", "DD-RSH-CAM relaxation, with a search for lower states, in our DFT code, 9 runs (64 to 65 atoms): 589 to 5,460 s each on 8 vCPUs (AMD EPYC, Intel Xeon).", "DD-RSH-CAM band edges of the host in our DFT code, 2 runs (16 atoms): 53 to 81 s each on 16 vCPUs (AMD EPYC, Intel Xeon).", "DD-RSH-CAM relaxation of the host's own cell in our DFT code (16 atoms): 224 s on 8 vCPUs (Intel Xeon).", "HSE06 single point of a reference in our DFT code (29 atoms): 716 s on 8 vCPUs (AMD EPYC).", "r²SCAN single point, with a search for lower states, in our DFT code, 3 runs (64 to 65 atoms): 96 to 121 s each on 8 vCPUs (AMD EPYC, Intel Xeon).", "r²SCAN single point of a reference in our DFT code (29 atoms): 75 s on 8 vCPUs (AMD EPYC)."]}